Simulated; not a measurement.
{"formula": "CaAuZn2", "space_group": "Cmcm", "property": "Mössbauer parameters", "of": {"nucleus": "197Au"}, "method": {"name": "r²SCAN", "program": "dft", "known_error": "Those of linear gold(I) were 11 to 38% too small, and those of square-planar gold(III) up to 1.9 mm/s off, most of all where the measured one is near zero."}, "notes": ["Spin–orbit coupling is left out, which can move the gradients at and beside Au. In our tests it moved some heavy elements' by next to nothing, and Bi's in Bi₂Se₃ by over half.", "The line was fitted to shifts from −1.47 to +2.45 mm/s, so one outside that range may be further off."], "structure": {"cell": {"a": 4.26, "b": 16.166, "c": 9.39}, "sites": [["Ca", "4a", 0, 0, 0], ["Ca", "4c", 0, 0.1958, 0.25], ["Au", "8f", 0, 0.3535, 0.5243], ["Zn", "4c", 0, 0.3979, 0.25], ["Zn", "4c", 0, 0.5533, 0.25], ["Zn", "8f", 0, 0.1902, 0.6133]], "relaxed_in": "r²SCAN", "starting_structure": "a calculated one from the Alexandria database"}, "values": {"sites": {"Au": {"isomer_shift_mm_per_s": null, "quadrupole_splitting_mm_per_s": -1.58, "Vzz_1e21_V_per_m2": -14.6, "asymmetry": 0.34, "Vzz_axis": "at 57° to its shortest bond (to Zn)"}}}, "ground_state": {"method": "r²SCAN", "program": "dft", "energy_above_hull_meV_per_atom": 50, "magnetic_order": "none"}, "notes_on_the_results": {"notes": ["The parameters are for atoms at rest. Velocities are for the γ ray of 77.3 keV. The splitting has the sign of eQVzz, for the ground level's tabulated quadrupole moment Q of +547 mb (Stone, IAEA, INDC(NDS)-0833, 2021).", "At Au the isomer shift comes out as +5.28 mm/s.", "By Löwdin's projections in the DFT code, Au's d orbitals hold 9.74 electrons, and dxy + dx²−y² − (dxz + dyz)/2 − dz² is +0.01, with z along the axis of Vzz. These counts move charge from anions to cations, so they compare only between sites with like neighbours, and to about 0.03 electron. A positive imbalance makes Vzz more positive, but uneven p orbitals, which aren't counted, often outweigh it.", "The isomer shift is against a source in Pt, from the density at the nucleus by a straight line that is fitted to the measured shifts of 12 sites. It misses those by nearly a fifth of their range, so the shift isn't given as a value."]}, "run_times": {"this_property": ["r²SCAN single point with electric field gradients (16 atoms, 600 k-points): 61 s on 4 vCPUs (Intel Xeon).", "r²SCAN single point with electric field gradients on a coarser k-mesh as a check (16 atoms, 270 k-points): 67 s on 4 vCPUs (Intel Xeon).", "r²SCAN single point (16 atoms, 270 k-points): 30 s on 16 vCPUs (Intel Xeon).", "Together these used 17 vCPU-minutes."]}}